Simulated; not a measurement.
{"property": "energy of a planar fault", "host": "Re", "host_structure": "hcp", "fault": "I2 stacking fault on (0 0 0 1)", "condition": "+2% of biaxial strain", "series": ["The I2 stacking fault on (0 0 0 1) in hcp Re, by biaxial strain"], "definition": "The energy is the excess over the perfect crystal, for each unit of the fault's area. The strain lies in the fault's plane, and the crystal is free along the normal.", "method": "r²SCAN, with plane waves and PAW, in a periodic cell of 12 atoms with no vacuum, and one fault in its 26 Å. The stacking defines the structure, so none was searched for. The atoms and the cell relaxed along the normal, keeping the threefold symmetry. The plane waves faded out smoothly about a cutoff of 420 eV, with Gaussian smearing of 0.2 eV, and energies are taken to zero width. It was relaxed on 22×22×3 (generalised) k-points, and its energy is on 39×39×6 (generalised). The DFT code's search for lower electronic states ran on each final structure, and included magnetic ones. PBEsol, RPBE and LDA repeated it as single points on r²SCAN's structures, at 330, 330 and 330 eV. The structures were scaled by 0.997 for PBEsol, 1.009 for RPBE and 0.992 for LDA, which brings the pure host to that functional's own volume. There is no spin–orbit coupling, and no vibration or temperature. Neighbours are listed out to 3.34 Å, or to 1.22 times the nearest one's distance if that is more.", "known_errors": "Against measured intrinsic faults in eight fcc metals, three of them from compilations, the median error was 7% (11 mJ/m²) in r²SCAN, 9% in PBEsol and 21% in RPBE. Other stackings weren't checked, nor any hcp metal but Co. Cells half as long again moved 14 faults' energies by 1.2 mJ/m² (0.5%) on average, and at most by 9 (2.5%). A metal's expansion is an estimate, corrected by the finer mesh's stress and a guessed stiffness, and can differ by 0.05 Å from its relaxed structure's. The effect of strain or of carriers hasn't been checked against measurements.", "fault_energy_mJ_per_m2": {"r2SCAN": 195, "PBEsol": 218, "RPBE": 197, "LDA": 233}, "agreement": "The methods agree on the sign. They span 38, or 18% of their mean size.", "at_the_fault_r2SCAN": {"energy_for_each_cell_of_the_plane_meV": 83.7, "area_of_that_cell_ang2": 6.86, "on_the_coarser_mesh_mJ_per_m2": 202, "expansion_along_the_normal_ang": 0.01, "layers_by_cubic_or_hexagonal_stacking": "hhhhhcchhhhh", "nearest_inequivalent_atoms": [{"element": "Re", "height_ang": -3.31, "stacking": "hexagonal", "neighbours_ang": "3 Re at 2.726, 3 Re at 2.749, 6 Re at 2.814", "bader_charge_e": 0.03}, {"element": "Re", "height_ang": -1.09, "stacking": "cubic", "neighbours_ang": "3 Re at 2.726, 3 Re at 2.749, 6 Re at 2.814", "bader_charge_e": -0.03}]}, "perfect_crystal_r2SCAN": {"space_group": "P6_3/mmc (194)", "unstrained_cell_to_which_the_indices_refer": {"a_ang": 2.759, "b_ang": 2.759, "c_ang": 4.461, "alpha": 90.0, "beta": 90.0, "gamma": 120.0}, "bulk_modulus_at_fixed_shape_and_sites_GPa": 387, "stress_xx_yy_zz_GPa_tension_positive": [13.3, 13.3, 0.0], "atoms": [{"element": "Re", "neighbours_ang": "6 Re at 2.734, 6 Re at 2.814", "bader_charge_e": 0.0}]}, "structure_r2SCAN": {"space_group": "R-3m (166)", "cell_ang": [[2.814, 0.0, 0.0], [1.407, 2.437, 0.0], [-1.407, -0.812, 26.405]], "atoms_ang": ["Re 0.000 0.000 -0.009", "Re 1.407 0.812 2.195", "Re 0.000 0.000 4.389", "Re 1.407 0.812 6.594", "Re 0.000 0.000 8.784", "Re 1.407 0.812 11.002", "Re 2.814 1.625 13.191", "Re 0.000 0.000 15.409", "Re 2.814 1.625 17.598", "Re 0.000 0.000 19.804", "Re 2.814 1.625 21.998", "Re 0.000 0.000 24.202"]}, "run_times": ["r²SCAN relaxation of the perfect crystal, in the DFT code (2 atoms): 23 s on 8 vCPUs (AMD EPYC).", "r²SCAN relaxation of a fault, with single points of it and of the perfect crystal, in the DFT code (12 atoms): 583 s on 16 vCPUs (AMD EPYC 9755).", "PBEsol search for the perfect crystal's volume, in the DFT code (2 atoms): 11 s on 8 vCPUs (AMD EPYC).", "PBEsol single points on r²SCAN's structures, in the DFT code (12 atoms): 169 s on 16 vCPUs (Intel Xeon 6975P-C).", "RPBE search for the perfect crystal's volume, in the DFT code (2 atoms): 14 s on 8 vCPUs (AMD EPYC).", "RPBE single points on r²SCAN's structures, in the DFT code (12 atoms): 162 s on 16 vCPUs (AMD EPYC 9755).", "LDA search for the perfect crystal's volume, in the DFT code (2 atoms): 24 s on 8 vCPUs (Intel Xeon).", "LDA single points on r²SCAN's structures, in the DFT code (12 atoms): 145 s on 16 vCPUs (Intel Xeon 6975P-C)."]}